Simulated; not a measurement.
{"material": "amorphous SiO₂/largely crystalline HfO₂ with an oxide layer of 50% Al and 50% Y", "family": "dipole layers between amorphous silica and largely crystalline hafnia", "design": {"dopant": "Y", "codopant": "Al", "share": 50}, "added_cations_1e14_per_cm2": {"Al": 3.63, "Y": 3.63}, "method": "Learned potentials made this structure. NEP89 quenched the two films, and PET-MAD relaxed them, and then, with every mass set to 25 u, melted the middle of the stack at 5000 K, held it at 3200 K for 4.5 ps, cooled it to 1400 K in 9 ps and then to 100 K, and relaxed it. r²SCAN at 500 eV (PAW, Γ point, dipole correction) then relaxed it for up to 12 steps, towards 0.12 eV/Å. Atoms tagged 0 stayed where the potentials put them, and those tagged 2 moved as one body. The undoped stacks' and crystalline oxides' values were calculated beforehand in the DFT code, with the same PAW files. A threshold shift is the vacuum step of a blank, which is the same stack with a layer of HfO₂, less this stack's.", "check_against_measurements": "This method missed its check: for six elements, differences between mean shifts were 0.32 V off, where 0.25 was allowed and predicting no change gives 0.44. That supports a large change's direction, and not its size. The other quantities are unchecked. Measured with Al alone, in other stacks: +40 mV for each 10¹⁴/cm² (Suarez-Segovia et al., IEEE Electron Device Letters), and +0.12 V for 0.56 nm of its oxide (Zheng et al., IEEE Transactions on Electron Devices, 2022). Measured with Y alone, in other stacks: −0.14 V for 0.1 nm of its oxide, and −0.22 V for 0.7 nm (Zheng et al., IEEE Transactions on Electron Devices, 2022).", "limits": "There is no silicon channel, gate metal or fixed charge, and the layer was put at the interface by hand. The potentials have no explicit long-range electrostatics. PET-MAD's energies favour large dipoles more than r²SCAN's do, so it probably exaggerates differences between layers. The slab's free faces can set its gap. The melt's height is fixed by an assumed volume for each oxide, which the added thickness mostly repeats.", "note": "This is one small glass. Its step scatters from glass to glass by 0.6 to 1.2 V, depending on the layer, so only the mean of many is a prediction. A state's shares are as the DFT code divides it among the atoms, and another division would give other shares.", "zero_of_the_shifts": "The blank only adds HfO₂ to HfO₂, which should shift nothing, yet its vacuum step lies 0.26 ± 0.05 V from that of the stack with no layer, for an unknown cause. So the zero of these shifts is unsure by about that much, and those from the blank were mostly more negative than the measured ones. This layer's mean shift is negative from the blank and positive from the stack with no layer, so the calculation doesn't show which way it moves a threshold.", "threshold_shift_of_all_cells_V": {"mean": -0.181, "standard_error": 0.07, "cells": 128, "mean_from_the_stack_with_no_layer": 0.084}, "r2SCAN": {"vacuum_step_hafnia_less_silica_eV": -2.165, "slab_gap_eV": 3.4, "highest_filled_state_shares": {"O": 0.94, "Si": 0.01, "Hf": 0.0, "Al": 0.0, "Y": 0.05}, "lowest_empty_state_shares": {"O": 0.39, "Si": 0.0, "Hf": 0.6, "Al": 0.0, "Y": 0.0}, "threshold_shift_V": 0.374, "largest_force_left_eV_per_angstrom": 0.035, "dopants": {"Al": {"effective_coordination_number": 4.18, "oxygen_bond_angstrom": 1.805, "share_of_its_oxygens_on_Si": 0.33, "share_of_its_oxygens_on_Hf": 0.6}, "Y": {"effective_coordination_number": 5.04, "oxygen_bond_angstrom": 2.265, "share_of_its_oxygens_on_Si": 0.36, "share_of_its_oxygens_on_Hf": 0.59}}, "Si_O_Si_bridges": 44, "oxygens_on_one_Si": 9, "O_O_bonds": 0}, "structure_from_the_learned_potentials": {"cell_angstrom": [10.5, 10.5, 29.0], "elements": "O O Si O Si O Si O O O O Si O Si O O Si O O O O O O Si O O O O Si O O O Si Si Si O O Si O O Si O Si O O Si Si O O Si O Si Si O Si Si O O O O O O O O O O O Si O O Si Si Hf O O Hf O Hf Hf O O O O O O Hf O Hf O O O O O Hf Hf O Hf Hf O O Hf Hf O O Hf Hf Hf O O Hf O Hf O O O O O O Hf Hf O O O Hf O Hf O O O O O O O O O O O O Hf O O O Hf Hf Al O O Al Y O O O O O Y O O Y Al O Al Y O O", "tags": "11100011000100101010111111001111011110100100110001010000101110011011010122222211221222221121222212211121121121211122221212121121112111112112112111111111111111111111", "positions_angstrom": [[6.106, 1.882, 9.863], [3.255, 5.777, 10.192], [0.846, 7.664, 11.56], [10.055, 2.446, 9.148], [4.059, 4.326, 6.198], [10.076, 6.903, 7.989], [3.362, 6.201, 11.754], [7.463, 1.483, 12.255], [9.13, 8.247, 6.111], [6.52, 6.773, 7.952], [8.006, 0.011, 6.043], [4.508, 8.938, 10.807], [5.602, 4.932, 6.132], [1.937, 6.441, 5.89], [1.188, 7.651, 9.956], [5.473, 0.71, 6.78], [7.112, 3.136, 12.421], [7.048, 4.171, 8.184], [7.373, 6.879, 12.415], [9.766, 10.467, 7.896], [9.033, 0.468, 10.406], [5.446, 8.023, 9.885], [3.345, 9.612, 9.855], [2.916, 0.656, 9.579], [4.878, 4.016, 9.727], [1.167, 8.932, 12.506], [3.003, 5.303, 5.352], [2.064, 6.485, 7.515], [8.658, 0.44, 11.976], [6.499, 4.073, 13.683], [2.048, 3.563, 9.539], [3.779, 5.056, 12.843], [3.913, 1.186, 6.624], [8.307, 7.869, 11.635], [6.395, 3.491, 9.589], [5.37, 10.234, 11.364], [1.746, 6.4, 12.198], [9.46, 9.825, 6.406], [7.246, 3.881, 10.925], [7.665, 1.368, 8.237], [1.809, 9.397, 6.147], [8.039, 7.946, 10.016], [6.841, 5.403, 7.129], [6.835, 9.361, 8.156], [8.355, 9.395, 12.328], [0.901, 2.543, 10.047], [6.793, 7.977, 9.011], [0.389, 10.054, 5.622], [3.007, 0.001, 5.915], [5.219, 1.378, 11.137], [3.948, 2.685, 5.905], [3.403, 4.437, 9.279], [1.074, 7.456, 8.35], [0.328, 6.162, 5.585], [9.141, 1.09, 8.912], [9.542, 6.713, 6.463], [0.563, 3.044, 14.214], [3.537, 4.511, 7.678], [3.688, 1.562, 10.658], [5.378, 2.553, 12.281], [9.815, 7.262, 11.737], [3.166, 1.264, 8.07], [1.465, 8.93, 7.71], [0.513, 3.038, 11.544], [3.915, 7.766, 11.829], [2.218, 7.992, 5.385], [9.846, 1.095, 12.972], [4.471, 0.48, 14.448], [8.254, 5.712, 6.349], [1.382, 0.987, 9.957], [6.946, 0.243, 7.286], [10.178, 2.738, 12.893], [9.839, 8.774, 23.211], [2.836, 2.277, 21.642], [8.084, 4.681, 23.638], [8.088, 0.867, 22.123], [9.834, 2.279, 21.639], [4.586, 0.867, 22.126], [4.47, 5.029, 17.26], [8.172, 1.091, 19.913], [2.836, 7.524, 21.626], [1.087, 9.919, 23.643], [7.379, 7.875, 15.018], [8.09, 9.923, 23.644], [9.838, 4.997, 21.823], [6.338, 8.776, 23.215], [6.336, 10.251, 21.834], [1.089, 6.112, 22.106], [10.467, 3.423, 17.554], [1.033, 3.608, 19.889], [4.584, 9.922, 23.648], [7.956, 8.873, 19.532], [9.842, 7.525, 21.623], [2.838, 3.53, 23.224], [6.337, 3.533, 23.219], [8.085, 2.237, 23.595], [1.998, 9.485, 14.251], [9.836, 3.531, 23.221], [9.839, 10.251, 21.827], [4.048, 4.485, 15.466], [2.866, 7.633, 19.493], [7.879, 5.223, 18.207], [4.589, 2.235, 23.599], [8.245, 3.57, 19.336], [6.209, 7.848, 19.653], [1.087, 0.866, 22.121], [9.915, 2.392, 19.427], [6.373, 6.62, 18.14], [1.087, 7.476, 23.581], [9.806, 7.652, 19.461], [1.088, 4.675, 23.639], [1.093, 4.906, 18.36], [4.491, 6.437, 19.986], [4.592, 1.552, 19.879], [6.337, 4.998, 21.818], [8.09, 7.482, 23.577], [6.332, 2.278, 21.639], [2.839, 4.995, 21.825], [2.71, 2.31, 19.501], [8.088, 6.116, 22.104], [1.131, 8.82, 19.695], [4.589, 4.679, 23.64], [8.073, 6.357, 19.992], [2.837, 8.773, 23.214], [9.85, 8.94, 17.886], [8.156, 10.278, 18.024], [1.083, 2.232, 23.596], [4.582, 8.985, 19.432], [7.37, 5.571, 16.272], [6.575, 9.089, 17.082], [6.339, 7.528, 21.625], [2.645, 1.008, 17.987], [1.045, 1.027, 19.935], [4.372, 2.071, 14.661], [9.811, 6.054, 18.134], [6.483, 1.058, 17.973], [4.591, 7.482, 23.577], [8.415, 0.169, 15.933], [6.483, 2.37, 19.446], [2.837, 10.25, 21.83], [1.178, 6.318, 19.924], [0.974, 10.417, 15.769], [4.588, 6.114, 22.104], [1.079, 10.123, 18.13], [7.177, 9.591, 15.272], [8.754, 3.538, 12.974], [4.747, 6.994, 16.348], [6.517, 7.272, 16.427], [4.556, 10.409, 17.701], [2.62, 6.281, 17.605], [2.267, 7.593, 14.937], [9.913, 0.975, 17.926], [2.695, 8.802, 17.678], [5.945, 3.971, 18.267], [8.125, 5.791, 14.126], [3.394, 0.005, 13.3], [5.995, 10.47, 14.402], [1.612, 5.328, 14.229], [4.742, 3.669, 13.901], [3.784, 10.027, 15.66], [3.131, 7.623, 16.429], [10.137, 1.578, 15.756], [10.221, 5.812, 14.545], [3.034, 3.898, 18.266]]}, "structure_after_r2SCAN": {"cell_angstrom": [10.5, 10.5, 29.0], "elements": "O O Si O Si O Si O O O O Si O Si O O Si O O O O O O Si O O O O Si O O O Si Si Si O O Si O O Si O Si O O Si Si O O Si O Si Si O Si Si O O O O O O O O O O O Si O O Si Si Hf O O Hf O Hf Hf O O O O O O Hf O Hf O O O O O Hf Hf O Hf Hf O O Hf Hf O O Hf Hf Hf O O Hf O Hf O O O O O O Hf Hf O O O Hf O Hf O O O O O O O O O O O O Hf O O O Hf Hf Al O O Al Y O O O O O Y O O Y Al O Al Y O O", "tags": "11100011000100101010111111001111011110100100110001010000101110011011010122222211221222221121222212211121121121211122221212121121112111112112112111111111111111111111", "positions_angstrom": [[6.044, 1.903, 9.786], [3.219, 5.842, 10.112], [0.767, 7.609, 11.523], [10.055, 2.446, 9.148], [4.059, 4.326, 6.198], [10.076, 6.903, 7.989], [3.344, 6.228, 11.68], [7.471, 1.453, 12.245], [9.13, 8.247, 6.111], [6.52, 6.773, 7.952], [8.006, 0.011, 6.043], [4.498, 8.943, 10.772], [5.602, 4.932, 6.132], [1.937, 6.441, 5.89], [1.129, 7.642, 9.946], [5.473, 0.71, 6.78], [7.123, 3.096, 12.367], [7.048, 4.171, 8.184], [7.27, 6.862, 12.283], [9.766, 10.467, 7.896], [9.03, 0.446, 10.39], [5.457, 8.011, 9.895], [3.338, 9.601, 9.814], [2.894, 0.641, 9.556], [4.886, 4.088, 9.76], [1.038, 8.948, 12.366], [3.003, 5.303, 5.352], [2.064, 6.485, 7.515], [8.66, 0.411, 11.947], [6.511, 4.034, 13.609], [2.065, 3.571, 9.512], [3.781, 5.039, 12.705], [3.913, 1.186, 6.624], [8.267, 7.849, 11.588], [6.378, 3.508, 9.564], [5.371, 10.247, 11.291], [1.723, 6.389, 12.137], [9.46, 9.825, 6.406], [7.281, 3.834, 10.881], [7.665, 1.368, 8.237], [1.809, 9.397, 6.147], [8.075, 7.972, 9.974], [6.841, 5.403, 7.129], [6.835, 9.361, 8.156], [8.348, 9.368, 12.314], [0.922, 2.546, 9.998], [6.793, 7.977, 9.011], [0.389, 10.054, 5.622], [3.007, 0.001, 5.915], [5.185, 1.378, 11.059], [3.948, 2.685, 5.905], [3.408, 4.466, 9.268], [1.074, 7.456, 8.35], [0.328, 6.162, 5.585], [9.141, 1.09, 8.912], [9.542, 6.713, 6.463], [0.61, 3.013, 14.114], [3.537, 4.511, 7.678], [3.65, 1.562, 10.637], [5.383, 2.536, 12.208], [9.747, 7.162, 11.774], [3.166, 1.264, 8.07], [1.465, 8.93, 7.71], [0.542, 3.066, 11.485], [3.88, 7.793, 11.803], [2.218, 7.992, 5.385], [9.869, 1.082, 12.915], [4.399, 0.439, 14.238], [8.254, 5.712, 6.349], [1.367, 0.979, 9.937], [6.946, 0.243, 7.286], [10.211, 2.729, 12.807], [9.723, 8.702, 22.855], [2.719, 2.205, 21.286], [7.968, 4.609, 23.281], [7.972, 0.794, 21.766], [9.717, 2.207, 21.283], [4.47, 0.794, 21.769], [4.388, 5.038, 17.038], [8.054, 1.015, 19.587], [2.72, 7.452, 21.269], [0.971, 9.846, 23.287], [7.402, 7.83, 14.796], [7.974, 9.851, 23.287], [9.721, 4.925, 21.467], [6.222, 8.703, 22.859], [6.22, 10.179, 21.477], [0.973, 6.04, 21.749], [10.313, 3.369, 17.242], [0.91, 3.557, 19.548], [4.468, 9.85, 23.292], [7.865, 8.794, 19.23], [9.726, 7.453, 21.267], [2.722, 3.458, 22.867], [6.22, 3.461, 22.862], [7.969, 2.165, 23.238], [1.915, 9.498, 14.056], [9.719, 3.459, 22.865], [9.722, 10.179, 21.471], [3.955, 4.44, 15.265], [2.752, 7.577, 19.154], [7.793, 5.136, 17.894], [4.472, 2.163, 23.243], [8.132, 3.487, 19.016], [6.116, 7.77, 19.287], [0.971, 0.794, 21.765], [9.804, 2.334, 19.101], [6.227, 6.488, 17.808], [0.971, 7.404, 23.225], [9.705, 7.599, 19.114], [0.971, 4.603, 23.283], [0.98, 4.854, 18.022], [4.373, 6.341, 19.619], [4.477, 1.465, 19.518], [6.221, 4.926, 21.461], [7.974, 7.41, 23.22], [6.216, 2.205, 21.282], [2.723, 4.923, 21.469], [2.598, 2.265, 19.155], [7.972, 6.043, 21.747], [1.013, 8.747, 19.366], [4.472, 4.607, 23.283], [7.936, 6.282, 19.646], [2.721, 8.701, 22.857], [9.744, 8.884, 17.559], [8.055, 10.21, 17.726], [0.967, 2.16, 23.24], [4.486, 8.909, 19.144], [7.336, 5.519, 15.976], [6.477, 8.998, 16.837], [6.223, 7.456, 21.268], [2.531, 0.976, 17.658], [0.943, 0.971, 19.604], [4.363, 2.018, 14.535], [9.703, 5.996, 17.829], [6.394, 1.01, 17.635], [4.475, 7.41, 23.22], [8.31, 0.126, 15.66], [6.374, 2.304, 19.107], [2.721, 10.178, 21.473], [1.072, 6.244, 19.583], [0.875, 10.386, 15.578], [4.472, 6.042, 21.748], [0.974, 10.075, 17.799], [7.12, 9.529, 14.979], [8.781, 3.506, 12.917], [4.677, 6.96, 16.015], [6.449, 7.198, 16.118], [4.461, 10.383, 17.452], [2.53, 6.266, 17.286], [2.194, 7.606, 14.677], [9.801, 0.908, 17.639], [2.618, 8.776, 17.398], [5.84, 3.903, 17.973], [8.202, 5.76, 13.92], [3.292, 0.048, 13.095], [5.891, 10.358, 14.142], [1.658, 5.256, 14.124], [4.737, 3.622, 13.754], [3.704, 9.954, 15.423], [3.093, 7.636, 16.13], [10.025, 1.565, 15.515], [10.267, 5.718, 14.513], [2.922, 3.875, 17.972]]}, "run_times": ["melt and quench of 2 cells with the learned potential PET-MAD, 64 runs (164 atoms): 1,967 to 5,320 s each on 4 vCPUs (AMD EPYC, Intel Xeon).", "r²SCAN relaxation, 128 runs (164 atoms): 101 to 835 s each on 16 vCPUs (AMD EPYC, Intel Xeon).", "HSE06 single point, 4 runs (164 atoms): 487 to 615 s each on 16 vCPUs (AMD EPYC)."]}